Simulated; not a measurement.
{"formula": "HfW2Mn9", "space_group": "R-3m", "property": "relaxed structure and formation energy", "method": {"name": "r²SCAN", "program": "dft", "known_error": "On magnetic metals in our tests, it missed measured formation enthalpies by 0.08 eV per atom and volumes by 2% on average. Its competing phases and elements may have used any of our builds. Put on one zero, their energies agreed within 0.13 meV per atom in nine of ten, but about one magnetic run in fifty ended in another state."}, "notes": ["A learned potential took the relaxation's first steps, and DFT finished it. No distortion of lower symmetry was looked for, except any that an order of spins or orbitals brings, so the crystal may be unstable against one.", "The values with spin–orbit coupling rest on a further run, with no atom moved and the spins started along c. All the others leave it out.", "The hull is built from a list of measured and predicted phases of these elements, in the same method. Most of those were relaxed by a learned potential and then loosely by DFT, which in a few left the potential's cell as it was.", "In our tests the cohesive energies of 22 transition metals missed by 0.4 eV per atom on average, and a compound carries its elements' errors in proportion.", "The states at the Fermi level are averaged over about 0.1 eV.", "A label such as Mn1 counts that element's sites, in the structure's order.", "The formation energy is relative to hcp Hf, bcc W and antiferromagnetic δ-Mn (lower in r²SCAN than its usual form).", "Our list of phases has no other structure of this formula, so none was compared.", "r²SCAN can give a metal moments that are too large, or that the real one lacks, and can choose the wrong order.", "r²SCAN's large moments on Mn made several metals' volumes over 5% too large in our tests."], "caution": "Some of these results are doubtful; see the notes after them.", "values": {"formation_energy_eV_per_atom": 0.12, "energy_above_hull_meV_per_atom": 168, "cohesive_energy_eV_per_atom": 4.16, "band_gap_eV": 0.0, "states_at_fermi_level_per_eV_per_atom": 0.88, "unenhanced_sommerfeld_coefficient_mJ_per_K2_per_mol_of_atoms": 2.08, "density_g_per_cm3": 10.48, "volume_Å3_per_atom": 13.74, "magnetic_order": "antiferromagnetic", "kind_of_order_is_decided_in_this_method": false, "net_moment_μB_per_formula_unit": 0.0, "formation_energy_with_spin_orbit_eV_per_atom": 0.122, "band_gap_with_spin_orbit_eV": 0.0, "states_at_fermi_level_with_spin_orbit_per_eV_per_atom": 0.86, "dimensions_of_bonding": 3, "is_polar": false, "nearest_neighbours_Å": {"Mn–Mn": 2.37, "W–Mn": 2.79, "Hf–Mn": 2.83}, "neighbours": {"Hf": "18 Mn (6 at 2.83 and 12 at 3.21 Å) and 2 W at 3.41 Å", "W": "12 Mn (6 at 2.79, 3 at 2.81 and 3 at 2.88 Å), 3 W at 3.04 Å and 1 Hf at 3.41 Å", "Mn1": "6 Mn at 2.39 Å and 6 W at 2.88 Å [icosahedron]", "Mn2": "9 Mn (3 at 2.45, 3 at 2.56 and 3 at 2.83 Å) and 3 Hf at 2.83 Å", "Mn3": "7 Mn at 2.37 to 2.56 Å, 3 W (2 at 2.79 and 1 at 2.81 Å) and 2 Hf at 3.21 Å [icosahedron]"}, "lowest_mixture_of_other_formulas": [{"formula": "Mn", "share_of_atoms": 0.583}, {"formula": "HfMn2", "space_group": "P6_3/mmc", "share_of_atoms": 0.25, "formation_energy_eV_per_atom": -0.192, "structure_is_from": "the Materials Project"}, {"formula": "W", "share_of_atoms": 0.167}], "energy_above_that_mixture_meV_per_atom": 168}, "structure": {"cell": {"a": 4.898, "c": 23.813}, "sites": [["Hf", "3a", 0, 0, 0], ["W", "6c", 0, 0, 0.1434], ["Mn", "3b", 0, 0, 0.5], ["Mn", "6c", 0, 0, 0.3373], ["Mn", "18h", 0.1614, 0.8386, 0.2464]], "relaxed_in": "r²SCAN", "before_relaxation": {"source": "a calculated one from the Alexandria database", "space_group": "R-3m", "cell": {"a": 4.73, "c": 23.425}, "sites": [["Hf", "3a", 0, 0, 0], ["W", "6c", 0, 0, 0.1409], ["Mn", "3b", 0, 0, 0.5], ["Mn", "6c", 0, 0, 0.3389], ["Mn", "18h", 0.1607, 0.8393, 0.2481]]}}, "notes_on_the_results": {"notes": ["The magnetic order is undecided, since the lowest states are too close to rank with confidence.", "In its magnetic order, a distortion strains the crystal by up to 0.9% and shifts atoms by up to 0.07 Å, which is averaged out in the structure that is given."]}, "run_times": {"relaxation_and_ground_state": ["The learned potential PET-OMat, first guess at the structure, which DFT may not use (12 atoms): 13 s on 4 vCPUs (AMD EPYC).", "r²SCAN single point, 2 runs (12 atoms, spin-polarised): 71 s (256 k-points, light settings) and 4.9 min (64 k-points) on 4 vCPUs (Intel Xeon).", "r²SCAN relaxation, 6 runs (spin-polarised): from 22 s (12 atoms, 256 k-points, 11 steps) to 2.9 min (24 atoms, 120 k-points, 9 steps) on 16 vCPUs, summing to 9.5 min.", "r²SCAN single point, 15 runs (12 atoms, 256 k-points, light settings): from 20 s to 1.8 min (spin-polarised) on 4 vCPUs (Intel Xeon), summing to 12 min.", "r²SCAN single point, 47 runs (spin-polarised): from 11 s (24 atoms, 128 k-points, light settings) to 2.4 min (12 atoms, 256 k-points, light settings) on 16 vCPUs, summing to 26 min.", "r²SCAN single point with band energies (24 atoms, 270 k-points, bands at 180 k-points, spin-polarised): 95 s on 16 vCPUs (AMD EPYC).", "r²SCAN single point with density of states (24 atoms, 72 k-points, 576-point k-mesh for the density of states, spin-polarised): 42 s on 16 vCPUs (AMD EPYC).", "r²SCAN+SOC single point with density of states (24 atoms, 72 k-points, 576-point k-mesh for the density of states): 7.6 min on 16 vCPUs (Intel Xeon).", "Together these used 13 vCPU-hours."]}}